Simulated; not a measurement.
{"formula": "Sr6TaO8", "space_group": "Fm-3m", "property": "magnetic moments under pressure", "method": {"name": "r²SCAN, from cells of slightly less and more volume with the shape and atoms relaxed, at 0 K", "program": "dft", "known_error": "In our tests of r²SCAN on three strongly magnetic metals, the net moment's fall with pressure was within 12% of the measured one in two of them, but three times too small in YFe₂, and in 29 crystals whose d ln m/d ln V was 1 or more, another meta-GGA found no magnetic order in half, and typically differed by a factor of two in the rest."}, "notes": ["The values leave out spin–orbit coupling.", "The remaining notes are on the crystal's structure and ground state.", "Without a U, r²SCAN can turn an insulating oxide or halide with moments into a metal.", "r²SCAN can give a metal moments that are too large, or that the real one lacks, and can choose the wrong order."], "caution": "Some of these results are doubtful; see the notes after them.", "values": {"log_moment_slope_with_log_volume": -0.05, "hydrostatic_bulk_modulus_GPa": 87.7}, "structure": {"cell": {"a": 10.187}, "sites": [["Sr", "24d", 0, 0.25, 0.25], ["Ta", "4a", 0, 0, 0], ["O", "8c", 0.25, 0.25, 0.25], ["O", "24e", 0.1972, 0, 0]], "relaxed_in": "r²SCAN", "starting_structure": "a calculated one from the Alexandria database"}, "ground_state": {"method": "r²SCAN", "program": "dft", "energy_above_hull_meV_per_atom": 63, "magnetic_order": "ferromagnetic", "kind_of_order_is_decided_in_this_method": false}, "notes_on_the_results": {"notes": ["With 2% less and more volume (steps of 0.02 in ln V), and the shape and atoms relaxed, in the same magnetic order, the pressure changes by +1.83 and −1.68 GPa, which is a bulk modulus of 87.7 GPa.", "The integral of the spin density's size, which is 0.06 μB per atom, changes by +0.02% when squeezed and by −0.18% when stretched, so d ln m/d ln V is −0.05. The net moment changes by +0.001 and −0.002 μB per formula unit.", "Its elastic constants didn't settle whether the structure is mechanically stable, and these results are for it with its symmetry kept.", "The remaining notes are on the crystal's structure and ground state.", "The magnetic order is undecided, since no order with opposed spins was tried.", "The ground state's Fermi level lies about 1.1 eV above a gap of about 3.3 eV, with 1 electron between them for every 15 atoms."]}, "run_times": {"this_property": ["r²SCAN relaxation in a fixed cell, 3 runs (15 atoms, 7×7×7 k-mesh, spin-polarised): from 11 s (2 steps) to 18 s (3 steps) on 16 vCPUs (AMD EPYC), summing to 44 s."]}}